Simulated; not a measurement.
{"material": "amorphous Ti₀.₈Si₀.₂O₂ on monolayer MoS₂", "family": "amorphous insulators on monolayer channels", "design": {"channel": "MoS2", "host": "Ti", "guest": "Si", "share": 0.2, "nitrogen": 0}, "what": "one periodic stack of amorphous Ti₀.₈Si₀.₂O₂ and monolayer MoS₂, with two interfaces", "formula": "Mo12Ti32H8O84S24Si8", "method": "A stack is periodic, with one perfect trigonal prismatic sheet of 12 formula units between the two faces of a film of the insulator. The film was melted and quenched alone by the learned potential PET-MAD, with every mass set to 25 u, and four hydrogens on each face, which extra anions balance (two H₂O in an oxide). Restraints kept it within 21 Å, the anions apart, and each hydrogen on an anion near its face. That potential, with D3's dispersion, laid the sheet on the film and set the stack's height. Then r²SCAN+rVV10 relaxed its atoms for up to about eight steps at Γ, and r²SCAN at one other k-point lined up the sheet and the film's middle by the potentials at their atoms. The insulator's edges are medians over 6 cells of the glass alone, which PET-MAD quenched and r²SCAN relaxed. They are from PBE0 with 1/ε∞ of exact exchange, in one snapshot of PET-MAD's zero-point and 300 K vibrations. The sheet is cut from the 2H crystal, as r²SCAN+rVV10 relaxes that. Its edges are the free sheet's in HSE06, each moved as spin–orbit coupling moves r²SCAN's. The code is our DFT code, but for the crystal, the spin–orbit shifts and the glass's ε∞, which are VASP's.", "check_against_measurements": {"summary": "This method failed its check, against 20 barriers for holes by photoemission on MoS₂ and WS₂ of one or more layers. A change of insulator was 1.31 eV off (root mean square), where 0.5 was allowed and predicting no change gives 1.28. The values were 1.0 eV off, and the worst, one each of TiO₂ and ZnO, 2.5 eV. Three changes of channel on silica were 0.95 eV off, against 0.57. Six conduction edges by internal photoemission were from 0.4 eV too low to 1.4 eV too high. These figures are from before hydrogen was tethered to the anions in the melt. The channel's gap, which the barrier for electrons subtracts, is unchecked, as are the density, the permittivity and the bonds.", "properties": {}}, "caveats": ["The barriers rest on the dipoles of the film's faces, which the potential and the assumed amount of hydrogen set, and the standard errors leave that out. The potential feels no long-range field, and nothing keeps a film unpolarised. So a stack's barriers are for the film's middle, between faces whose own can differ by 2 eV. An insulator that is grown on a sheet may meet it quite differently, and its screening of the sheet's gap isn't included.", "A stack has a gap if r²SCAN gives it over 0.3 eV at its one k-point. The others are averaged in, and the mean is unsound if they are the majority.", "By our own rule, a cell is partly crystallised if its cations' strongest Bragg peak is over half a perfect crystal's. Glassy ones have 0.15 to 0.4 of it, and some lie between.", "The hybrid's gaps of these glasses can miss those of real films by about 2 eV either way. Silica's is 9.9 eV against a measured 8.9 (Afanas'ev and Stesmans, 2000).", "The quick quench leaves defects in some films, such as molecules of water, or silicon with under four anions."], "against_photoemission": "This very pair wasn't compared. In the check's TiO₂ on monolayer MoS₂, the barrier for holes is within 0.1 eV of one group's measured value. In the check's TiO₂ on multilayer MoS₂, the barrier for holes is 2.49 eV above one group's measured value. Those two groups' measurements conflict by about 2.5 eV, once the calculated change with thickness is allowed for. This design may miss by another amount.", "this_stack": {"electron_barrier_ev": 0.223, "hole_barrier_ev": 2.946, "r2scan_gap_at_one_k_point_ev": 1.286}, "mean_of_all_stacks": {"electron_barrier_ev": 0.691, "hole_barrier_ev": 2.478, "percent_with_a_gap": 100.0}, "partly_crystallised": false, "strongest_bragg_peak_of_the_cations": 0.208, "closest_pair_across_without_hydrogen": {"atoms": "S–O", "angstrom": 2.97}, "hydrogens_on_no_anion": 0, "oxygens_with_two_or_more_hydrogens": 1, "silicons_with_under_four_anions": 0, "quench_ps": 14.1, "structure_from_learned_potential": {"lattice_angstrom": [[11.0, 0.0, 0.0], [-5.5, 9.526, 0.0], [0.0, 0.0, 26.121]], "sites_fractional": [["Mo", 0.1531, 0.6773, 0.0571], ["S", 0.8196, 0.3446, 0.9974], ["S", 0.8192, 0.3443, 0.1163], ["Mo", 0.3191, 0.0102, 0.0562], ["S", 0.9866, 0.6763, 0.9972], ["S", 0.9864, 0.6782, 0.1163], ["Mo", 0.1518, 0.1777, 0.0562], ["S", 0.8181, 0.8437, 0.9971], ["S", 0.82, 0.8452, 0.1163], ["Mo", 0.3199, 0.5125, 0.0578], ["S", 0.9858, 0.1784, 0.9969], ["S", 0.9859, 0.1785, 0.1159], ["Mo", 0.4857, 0.8437, 0.0572], ["S", 0.1539, 0.5115, 0.9978], ["S", 0.1521, 0.5111, 0.1169], ["Mo", 0.4871, 0.3446, 0.0572], ["S", 0.152, 0.0102, 0.9966], ["S", 0.1511, 0.0106, 0.1144], ["Mo", 0.6524, 0.6776, 0.0572], ["S", 0.3211, 0.3477, 0.9987], ["S", 0.3188, 0.3433, 0.1165], ["Mo", 0.8192, 0.0114, 0.0567], ["S", 0.486, 0.6776, 0.998], ["S", 0.487, 0.6788, 0.1171], ["Mo", 0.6527, 0.1779, 0.0567], ["S", 0.3194, 0.8429, 0.9973], ["S", 0.3192, 0.8449, 0.1165], ["Mo", 0.8198, 0.5109, 0.0569], ["S", 0.4866, 0.1784, 0.9971], ["S", 0.4855, 0.1767, 0.1162], ["Mo", 0.9851, 0.843, 0.0562], ["S", 0.6532, 0.5115, 0.9978], ["S", 0.6536, 0.5116, 0.1167], ["Mo", 0.9862, 0.3448, 0.0568], ["S", 0.6519, 0.0106, 0.9975], ["S", 0.6526, 0.0117, 0.1164], ["O", 0.0757, 0.2599, 0.501], ["O", 0.7106, 0.5702, 0.6647], ["O", 0.479, 0.6685, 0.51], ["O", 0.112, 0.5069, 0.501], ["Ti", 0.3679, 0.1258, 0.4733], ["Ti", 0.4885, 0.1046, 0.3452], ["O", 0.7228, 0.3653, 0.6078], ["O", 0.755, 0.145, 0.4937], ["Ti", 0.137, 0.9223, 0.7772], ["O", 0.0863, 0.9457, 0.2951], ["Ti", 0.1252, 0.4033, 0.5582], ["O", 0.648, 0.6715, 0.5872], ["Si", 0.2912, 0.8206, 0.5289], ["Ti", 0.7172, 0.9592, 0.6628], ["Ti", 0.7492, 0.3772, 0.3589], ["O", 0.0265, 0.0509, 0.3625], ["Ti", 0.2882, 0.7291, 0.7583], ["O", 0.2346, 0.0057, 0.7164], ["Ti", 0.0878, 0.0893, 0.4987], ["O", 0.55, 0.2058, 0.491], ["O", 0.5821, 0.2867, 0.326], ["O", 0.1218, 0.06, 0.8103], ["Ti", 0.3156, 0.3556, 0.3819], ["O", 0.9314, 0.2927, 0.791], ["O", 0.3907, 0.4944, 0.3351], ["Ti", 0.0589, 0.408, 0.3336], ["O", 0.4973, 0.2789, 0.7313], ["O", 0.3116, 0.9712, 0.5142], ["O", 0.3582, 0.3776, 0.8092], ["O", 0.2316, 0.5708, 0.5995], ["Ti", 0.2051, 0.4549, 0.6681], ["O", 0.2533, 0.877, 0.6385], ["O", 0.3403, 0.0572, 0.8034], ["Ti", 0.452, 0.477, 0.4896], ["O", 0.7962, 0.1239, 0.6246], ["O", 0.5929, 0.0391, 0.3158], ["O", 0.3441, 0.7148, 0.3847], ["Ti", 0.8136, 0.7912, 0.5442], ["O", 0.3319, 0.4406, 0.5458], ["O", 0.4918, 0.3564, 0.6183], ["O", 0.0286, 0.6761, 0.4652], ["Ti", 0.9666, 0.5669, 0.52], ["O", 0.1688, 0.7712, 0.2495], ["O", 0.4079, 0.7043, 0.2509], ["Ti", 0.8535, 0.3089, 0.6343], ["O", 0.271, 0.1854, 0.898], ["O", 0.0611, 0.5017, 0.4007], ["O", 0.4278, 0.8991, 0.7448], ["O", 0.1211, 0.3111, 0.3837], ["O", 0.2602, 0.0257, 0.214], ["O", 0.1702, 0.7734, 0.7906], ["O", 0.7962, 0.7319, 0.4807], ["O", 0.8129, 0.8187, 0.382], ["O", 0.3863, 0.0655, 0.4067], ["Ti", 0.3145, 0.2827, 0.5915], ["Si", 0.7066, 0.2529, 0.4721], ["Ti", 0.1566, 0.6907, 0.6326], ["O", 0.5261, 0.2812, 0.855], ["O", 0.2573, 0.1226, 0.6264], ["O", 0.3256, 0.9958, 0.3103], ["Ti", 0.4515, 0.0819, 0.7447], ["Ti", 0.7776, 0.208, 0.7515], ["Si", 0.2071, 0.9287, 0.2643], ["O", 0.023, 0.8964, 0.6479], ["Ti", 0.447, 0.6753, 0.583], ["O", 0.3051, 0.7606, 0.472], ["O", 0.7402, 0.9153, 0.5378], ["O", 0.701, 0.2436, 0.4091], ["Si", 0.6854, 0.9614, 0.3189], ["Ti", 0.898, 0.7411, 0.6837], ["O", 0.5098, 0.1086, 0.6731], ["O", 0.2706, 0.1845, 0.527], ["O", 0.3012, 0.4906, 0.4425], ["O", 0.9949, 0.9483, 0.5419], ["O", 0.8561, 0.6299, 0.5601], ["O", 0.4134, 0.5437, 0.6415], ["O", 0.7976, 0.9834, 0.2745], ["O", 0.0496, 0.0821, 0.2166], ["O", 0.7675, 0.5348, 0.3864], ["O", 0.2307, 0.6388, 0.6927], ["O", 0.5221, 0.5867, 0.7368], ["Ti", 0.7329, 0.6613, 0.4179], ["O", 0.7394, 0.0394, 0.7238], ["Ti", 0.5898, 0.6483, 0.6726], ["O", 0.6196, 0.1623, 0.7847], ["O", 0.4005, 0.3249, 0.4416], ["O", 0.334, 0.6087, 0.7912], ["O", 0.8888, 0.0215, 0.4544], ["Si", 0.3735, 0.4947, 0.7683], ["Ti", 0.1804, 0.0124, 0.3676], ["O", 0.7729, 0.8274, 0.6786], ["Ti", 0.116, 0.3994, 0.4472], ["Ti", 0.9931, 0.0611, 0.2765], ["O", 0.1839, 0.5631, 0.3063], ["O", 0.6078, 0.8969, 0.4492], ["Ti", 0.3035, 0.1969, 0.8299], ["Si", 0.8811, 0.9847, 0.3927], ["O", 0.1591, 0.0461, 0.443], ["Ti", 0.1638, 0.701, 0.4159], ["O", 0.5505, 0.8033, 0.6429], ["O", 0.5505, 0.6123, 0.427], ["O", 0.1404, 0.8214, 0.3793], ["O", 0.7859, 0.0425, 0.3686], ["Si", 0.7408, 0.9935, 0.4862], ["Ti", 0.4537, 0.7234, 0.4441], ["Si", 0.1914, 0.9772, 0.6558], ["O", 0.0592, 0.2666, 0.285], ["O", 0.966, 0.408, 0.5766], ["O", 0.9911, 0.6427, 0.6583], ["Ti", 0.58, 0.2918, 0.6722], ["O", 0.8202, 0.4091, 0.4897], ["O", 0.1618, 0.3058, 0.6136], ["O", 0.1385, 0.7194, 0.5572], ["O", 0.4098, 0.8177, 0.5647], ["O", 0.2922, 0.2013, 0.3497], ["O", 0.2513, 0.4018, 0.7257], ["O", 0.0157, 0.374, 0.6727], ["O", 0.8872, 0.3854, 0.319], ["Ti", 0.6769, 0.4992, 0.5871], ["O", 0.7639, 0.3157, 0.6982], ["Ti", 0.3951, 0.6596, 0.3186], ["O", 0.5787, 0.7973, 0.3303], ["O", 0.5841, 0.4615, 0.5229], ["O", 0.9612, 0.7957, 0.7463], ["H", 0.1523, 0.7015, 0.2756], ["H", 0.3265, 0.6942, 0.2331], ["H", 0.0911, 0.3053, 0.2513], ["H", 0.2003, 0.0674, 0.2082], ["H", 0.3046, 0.2714, 0.9172], ["H", 0.026, 0.317, 0.7824], ["H", 0.5241, 0.2353, 0.8867], ["H", 0.5751, 0.2522, 0.8306]]}, "structure_after_r2scan": {"lattice_angstrom": [[11.0, 0.0, 0.0], [-5.5, 9.526, 0.0], [0.0, 0.0, 26.121]], "sites_fractional": [["Mo", 0.1404, 0.694, 0.0536], ["S", 0.8072, 0.3605, 0.9937], ["S", 0.8071, 0.3601, 0.1134], ["Mo", 0.3068, 0.0267, 0.0528], ["S", 0.9734, 0.6931, 0.9937], ["S", 0.9737, 0.6938, 0.1135], ["Mo", 0.1395, 0.1933, 0.053], ["S", 0.8061, 0.8599, 0.9937], ["S", 0.8069, 0.8604, 0.1135], ["Mo", 0.3072, 0.5281, 0.0539], ["S", 0.9731, 0.1936, 0.9934], ["S", 0.9739, 0.194, 0.1131], ["Mo", 0.4737, 0.8604, 0.0535], ["S", 0.1407, 0.5275, 0.9939], ["S", 0.1402, 0.5274, 0.1135], ["Mo", 0.4742, 0.3603, 0.0536], ["S", 0.1383, 0.0251, 0.9935], ["S", 0.1398, 0.0269, 0.1116], ["Mo", 0.6401, 0.6936, 0.0537], ["S", 0.3077, 0.3622, 0.9945], ["S", 0.3065, 0.3597, 0.1132], ["Mo", 0.8071, 0.0271, 0.0535], ["S", 0.4738, 0.6939, 0.9939], ["S", 0.4738, 0.6943, 0.1136], ["Mo", 0.6407, 0.1937, 0.0535], ["S", 0.307, 0.8598, 0.9934], ["S", 0.3071, 0.8611, 0.1131], ["Mo", 0.8071, 0.5269, 0.0537], ["S", 0.4748, 0.1942, 0.9935], ["S", 0.4732, 0.1929, 0.113], ["Mo", 0.9726, 0.8594, 0.0534], ["S", 0.6407, 0.5273, 0.9939], ["S", 0.6403, 0.5268, 0.1135], ["Mo", 0.9738, 0.3604, 0.0534], ["S", 0.6405, 0.027, 0.9938], ["S", 0.6405, 0.027, 0.1134], ["O", 0.08, 0.2555, 0.5017], ["O", 0.7163, 0.5686, 0.6652], ["O", 0.4801, 0.6622, 0.5108], ["O", 0.1161, 0.5018, 0.5016], ["Ti", 0.3723, 0.1207, 0.4732], ["Ti", 0.4828, 0.101, 0.3443], ["O", 0.7315, 0.3648, 0.6103], ["O", 0.7574, 0.1396, 0.497], ["Ti", 0.1422, 0.9209, 0.7777], ["O", 0.0815, 0.9405, 0.2949], ["Ti", 0.132, 0.4, 0.5586], ["O", 0.6518, 0.6676, 0.588], ["Si", 0.2969, 0.8167, 0.5294], ["Ti", 0.7223, 0.9571, 0.6626], ["Ti", 0.7548, 0.374, 0.3609], ["O", 0.0262, 0.0456, 0.3639], ["Ti", 0.291, 0.7246, 0.7594], ["O", 0.2382, 0.0021, 0.7165], ["Ti", 0.0941, 0.0864, 0.4991], ["O", 0.5545, 0.204, 0.4912], ["O", 0.5859, 0.2856, 0.3295], ["O", 0.129, 0.0616, 0.8091], ["Ti", 0.3163, 0.3493, 0.3825], ["O", 0.9339, 0.2827, 0.7925], ["O", 0.3933, 0.4893, 0.3365], ["Ti", 0.0613, 0.4032, 0.3339], ["O", 0.5022, 0.2709, 0.7316], ["O", 0.3152, 0.9662, 0.5141], ["O", 0.3673, 0.3766, 0.8094], ["O", 0.2407, 0.5681, 0.6003], ["Ti", 0.2118, 0.4519, 0.6686], ["O", 0.2594, 0.874, 0.6386], ["O", 0.3436, 0.0513, 0.804], ["Ti", 0.4573, 0.4726, 0.4899], ["O", 0.804, 0.1226, 0.6254], ["O", 0.5886, 0.0329, 0.3183], ["O", 0.3422, 0.707, 0.3859], ["Ti", 0.8206, 0.7888, 0.546], ["O", 0.3346, 0.4327, 0.5458], ["O", 0.4985, 0.3506, 0.6186], ["O", 0.0323, 0.6704, 0.4669], ["Ti", 0.9727, 0.5635, 0.5226], ["O", 0.1645, 0.7655, 0.2495], ["O", 0.413, 0.7003, 0.2528], ["Ti", 0.8618, 0.3079, 0.6366], ["O", 0.2741, 0.1881, 0.8974], ["O", 0.0633, 0.4962, 0.4015], ["O", 0.4315, 0.8927, 0.7453], ["O", 0.1223, 0.3048, 0.3843], ["O", 0.2557, 0.0192, 0.2133], ["O", 0.1735, 0.7691, 0.791], ["O", 0.8018, 0.7302, 0.482], ["O", 0.813, 0.8142, 0.383], ["O", 0.3931, 0.06, 0.4072], ["Ti", 0.3208, 0.2795, 0.592], ["Si", 0.7131, 0.2504, 0.4748], ["Ti", 0.1649, 0.6875, 0.6337], ["O", 0.5288, 0.2747, 0.8565], ["O", 0.2626, 0.1195, 0.627], ["O", 0.3185, 0.9898, 0.3099], ["Ti", 0.4565, 0.0761, 0.7464], ["Ti", 0.7803, 0.1989, 0.7528], ["Si", 0.2013, 0.9228, 0.2634], ["O", 0.0283, 0.8919, 0.6467], ["Ti", 0.4551, 0.6742, 0.5838], ["O", 0.3087, 0.7551, 0.4727], ["O", 0.7426, 0.9095, 0.5398], ["O", 0.7201, 0.2485, 0.4122], ["Si", 0.6819, 0.956, 0.3219], ["Ti", 0.9043, 0.7375, 0.6833], ["O", 0.5136, 0.0989, 0.6734], ["O", 0.2759, 0.1797, 0.5275], ["O", 0.304, 0.4859, 0.4425], ["O", 0.0007, 0.9449, 0.5424], ["O", 0.8612, 0.629, 0.5621], ["O", 0.4216, 0.5396, 0.6414], ["O", 0.7898, 0.975, 0.2766], ["O", 0.0346, 0.0699, 0.2156], ["O", 0.7777, 0.5331, 0.3892], ["O", 0.2379, 0.6351, 0.6932], ["O", 0.5301, 0.5869, 0.7377], ["Ti", 0.7388, 0.658, 0.4196], ["O", 0.7401, 0.0304, 0.7246], ["Ti", 0.5967, 0.6468, 0.6733], ["O", 0.623, 0.1536, 0.7864], ["O", 0.4029, 0.3203, 0.4421], ["O", 0.3389, 0.605, 0.7922], ["O", 0.8905, 0.0165, 0.4559], ["Si", 0.3808, 0.4936, 0.7688], ["Ti", 0.1772, 0.0055, 0.3667], ["O", 0.7793, 0.8257, 0.6772], ["Ti", 0.1188, 0.3947, 0.4474], ["Ti", 0.9856, 0.0524, 0.2758], ["O", 0.1863, 0.5605, 0.3073], ["O", 0.61, 0.8922, 0.4511], ["Ti", 0.3109, 0.1962, 0.8305], ["Si", 0.881, 0.9802, 0.3941], ["O", 0.1642, 0.0442, 0.443], ["Ti", 0.1659, 0.6965, 0.417], ["O", 0.5544, 0.7999, 0.6437], ["O", 0.5555, 0.6079, 0.4285], ["O", 0.1416, 0.818, 0.3808], ["O", 0.7858, 0.0389, 0.3708], ["Si", 0.7436, 0.9885, 0.4882], ["Ti", 0.4573, 0.7185, 0.4439], ["Si", 0.196, 0.9729, 0.656], ["O", 0.0603, 0.2599, 0.2855], ["O", 0.9769, 0.4104, 0.5791], ["O", 0.9983, 0.6389, 0.6589], ["Ti", 0.5833, 0.2808, 0.672], ["O", 0.8231, 0.4051, 0.4951], ["O", 0.1676, 0.3029, 0.6144], ["O", 0.1449, 0.7154, 0.5581], ["O", 0.4156, 0.8157, 0.5655], ["O", 0.2955, 0.1942, 0.351], ["O", 0.2617, 0.3995, 0.7255], ["O", 0.0223, 0.3699, 0.6751], ["O", 0.8903, 0.3806, 0.3196], ["Ti", 0.682, 0.4965, 0.5886], ["O", 0.7675, 0.3079, 0.6999], ["Ti", 0.3952, 0.6536, 0.3201], ["O", 0.5764, 0.7925, 0.3358], ["O", 0.5893, 0.4586, 0.5239], ["O", 0.9679, 0.7948, 0.7455], ["H", 0.1511, 0.6969, 0.2756], ["H", 0.3386, 0.6967, 0.232], ["H", 0.087, 0.297, 0.2513], ["H", 0.1953, 0.0572, 0.2039], ["H", 0.2945, 0.2708, 0.9174], ["H", 0.0248, 0.2917, 0.7874], ["H", 0.5276, 0.2448, 0.8913], ["H", 0.5793, 0.2392, 0.836]]}, "definitions": "The barrier for holes is the channel's valence edge less the insulator's, and that for electrons is the insulator's conduction edge less the channel's. By our own rule, the glass's valence edge passes over one filled level for every 20 anions, which in oxides usually puts it 0.2 to 0.7 eV under the highest, and with nitrogen can put it further. Its conduction edge passes over up to as many empty levels that are spread over fewer than ten atoms.", "run_times": ["r²SCAN and HSE06 on the channel in our DFT code, 2 runs (3 to 12 atoms): 8 to 30 s each on 16 vCPUs (AMD EPYC, Intel Xeon).", "melt, quench and vibrations of the glass with PET-MAD, 6 runs (105 atoms): 2,420 to 3,205 s each on 4 vCPUs (AMD EPYC).", "r²SCAN relaxation of the glass in our DFT code, 6 runs (105 atoms): 201 to 1,240 s each on 16 vCPUs (AMD EPYC, Intel Xeon).", "levels of the glass in our DFT code, once with HSE06 and twice with dielectric-dependent PBE0, 6 runs (105 atoms): 332 to 901 s each on 16 vCPUs (AMD EPYC, Intel Xeon).", "melt and quench of the film with PET-MAD, 16 runs (132 atoms): 990 to 1,675 s each on 4 vCPUs (AMD EPYC, Intel Xeon).", "relaxation of the sheet on the film with PET-MAD and D3, 16 runs (168 atoms): 290 to 605 s each on 4 vCPUs (AMD EPYC, Intel Xeon).", "r²SCAN+rVV10 relaxation of the stack in our DFT code, 16 runs (168 atoms): 79 to 251 s each on 16 vCPUs (AMD EPYC, Intel Xeon)."]}